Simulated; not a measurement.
{"molecule": "Hf(SH)3", "what": "The cross section and rate for the ionisation of tris(sulfanyl)hafnium by electrons, with its polarisability, in the gas", "formula": "H3HfS3", "ligands": {"SH": "sulfanyl"}, "about": "Each species is calculated as one molecule in vacuum, in its lowest form found. Molecules are chosen to fill series, and some have never been made.", "series": ["The ions of M(SH)3, in the gas", "The ions of HfX3, in the gas", "The ions of Hf(SH)ₙ, in the gas"], "method": {"structure": "The lowest form found of the neutral, a doublet, from starts that the learned potential OrbMol-v2 proposed. It was relaxed in ωB97X-D3(BJ), in PySCF.", "cross_section": "The binary-encounter-Bethe (BEB) model of Kim and Rudd (Phys. Rev. A 50, 3954), a formula with no fitted constant, on the binding and kinetic energies of Hartree–Fock orbitals from PySCF 2.15.1. Those are in def2-TZVP. The level with the largest share (100%) of the orbital that ωB97X-D3(BJ)'s ion lacks is moved to ωB97M-V's vertical ionisation energy, as is any that lies above that, and the others keep Hartree–Fock's energies, which are often too deep. The rates depend strongly on those levels, so they're rougher than the peak. It's the total over all the ions that a collision gives, but leaves out excitation followed by autoionisation. Orbitals of like energies are listed together. Atoms beyond Ne have that basis uncontracted, and SBKJC core potentials, after Huo and Kim (Chem. Phys. Lett. 319, 576). Ionisation from those cores is left out.", "on_G₀W₀'s_levels": "The same sum, on ωB97X-D3(BJ)'s orbitals in that basis, with their binding energies from PySCF's G₀W₀ (density-fitted, by analytic continuation), and with no level moved. Each estimates a band of the photoelectron spectrum, without spin–orbit coupling, though beyond about 20 eV a real band often breaks up into satellites. Levels that DFT puts deeper than 40 eV only keep DFT's energies, and are marked so. A level's make-up is Löwdin's, in the free atoms' orbitals. Each spin has levels of its own, which only roughly stand for the ion's multiplets.", "dipole_and_polarisability": "ωB97M-V without its VV10 term, in PySCF, with all electrons in x2c-TZVPPall and diffuse functions. The polarisability is the electronic part alone, from the dipole in small static fields."}, "checks_against_measurements": ["On 1 measured peak cross section of a transition metal's compound, BEB on Hartree–Fock's levels is off by 0.30 Å² (2.0%), but that is too few to judge. BEB on G₀W₀'s levels is off by 9.7%.", "The rates, and the cross sections away from the peak, aren't checked.", "On 23 measured first photoelectron bands of transition metals' compounds (mostly closed shells), G₀W₀ is off by a mean of 0.25 eV (2.6%) and at most 0.7 eV, which passes the limit of 5% that was set beforehand. Their deeper levels aren't checked.", "On 16 measured polarisabilities (of hydrides, halides, three metallocenes and OsO4), ωB97M-V is off by a mean of 0.31 Å³ (3.6%), which passes the limit of 6% that was set beforehand, as do its trends. It had no case like this one, so this counts as unchecked."], "vertical_ionisation_energy_eV": {"ωB97M-V": 7.33, "PBE0-D3(BJ)": 7.33, "r²SCAN-D4": 7.38, "B2GP-PLYP-D3(BJ)": 7.27, "CCSD(T)": 7.31}, "Hartree–Fock_orbitals_[binding_eV,kinetic_eV,electrons]": [[8.6, 26.4, 1, "moved to the ionisation energy"], [10.7, 17.4, 6], [11.6, 21.7, 4], [12.7, 19.0, 2], [15.0, 18.3, 6], [26.0, 12.7, 6], [45.1, 43.8, 2], [46.0, 43.0, 4], [82.4, 33.1, 2]], "BEB_cross_section_Å²": {"8 eV": 0.105, "10 eV": 0.422, "12 eV": 1.38, "15 eV": 3.95, "20 eV": 8.16, "30 eV": 12.9, "50 eV": 16.0, "70 eV": 16.1, "100 eV": 15.1, "200 eV": 11.3, "500 eV": 6.38, "1000 eV": 3.8}, "its_peak": {"eV": 62, "Å²": 16.2}, "BEB_rate_coefficient_for_Maxwellian_electrons_m³_per_s": {"kT = 2 eV": {"value": 8.3e-16, "with_the_methods'_highest_and_lowest_ionisation_energies": [8.2e-16, 8.5e-16]}, "kT = 3 eV": {"value": 5.5e-15, "with_the_methods'_highest_and_lowest_ionisation_energies": [5.4e-15, 5.5e-15]}, "kT = 5 eV": {"value": 3e-14, "with_the_methods'_highest_and_lowest_ionisation_energies": [3e-14, 3.1e-14]}, "kT = 10 eV": {"value": 1.4e-13, "with_the_methods'_highest_and_lowest_ionisation_energies": [1.4e-13, 1.4e-13]}}, "on_G₀W₀'s_levels": {"G₀W₀_levels_[binding_eV,kinetic_eV,electrons,make-up]": [[7.4, 26.0, 1, "71% Hf 5d, 24% Hf 6s"], [10.3, 17.9, 6, "90% S 3p"], [11.0, 22.1, 4, "83% S 3p"], [12.0, 19.0, 2, "78% S 3p"], [14.2, 18.4, 6, "56% S 3p, 25% H 1s"], [22.1, 12.8, 6, "70% S 3s"], [41.6, 43.3, 5, "99% Hf 5p", "DFT's"], [42.0, 43.1, 1, "98% Hf 5p", "DFT's"], [74.0, 33.6, 2, "98% Hf 5s", "DFT's"]], "BEB_cross_section_Å²": {"8 eV": 0.0989, "10 eV": 0.417, "12 eV": 1.84, "15 eV": 4.84, "20 eV": 9.32, "30 eV": 14.6, "50 eV": 17.7, "70 eV": 17.8, "100 eV": 16.5, "200 eV": 12.3, "500 eV": 6.87, "1000 eV": 4.09}, "its_peak": {"eV": 60, "Å²": 17.9}, "BEB_rate_coefficient_for_Maxwellian_electrons_m³_per_s": {"kT = 2 eV": 9.9e-16, "kT = 3 eV": 6.5e-15, "kT = 5 eV": 3.5e-14, "kT = 10 eV": 1.5e-13}, "agreement": "Its first level, at 7.36 eV, is 1% above ωB97M-V's vertical ionisation energy without its spin–orbit shift. Its peak is 10% above that on Hartree–Fock's levels, and its rate at kT = 3 eV is 19% above theirs."}, "in_ωB97M-V": {"dipole_moment_D": 0.92, "mean_polarisability_Å³": 16.7}, "atoms_in_ωB97X-D3(BJ)_Å": "Hf 0.000 0.000 0.000; S 1.378 1.962 0.347; H 2.385 1.184 0.782; S 0.916 -2.190 0.405; H 1.162 -2.149 -0.929; S -2.364 0.321 -0.410; H -2.129 1.640 -0.550", "run_times": ["ωB97X-D3(BJ) relaxations of a neutral species, with its vibrations, and its single points in four functionals and with spin–orbit coupling, and its ions at that structure, its Hartree–Fock orbitals and its dipole in small fields, in PySCF (7 atoms): 560 s on 8 vCPUs (AMD EPYC).", "ωB97X-D3(BJ) single points of a neutral and its cation, with the neutral's Hartree–Fock orbitals and G0W0 levels, in PySCF (7 atoms): 102 s on 4 vCPUs (AMD EPYC)."]}